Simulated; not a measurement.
{"formula": "Ra2LaPaO6", "space_group": "C2/m", "property": "refractive index and optical absorption", "method": {"name": "r²SCAN with spin–orbit coupling, by independent particles, with the shift that would give HSE06's gap without the coupling, and without excitons, local fields or phonons", "program": "dft", "known_error": "In our tests it missed 15 measured gaps of compounds of Tl, Pb or Bi by 0.4 eV on average, mostly too low, and eight refractive indices were 4% too high."}, "notes": ["Each transition is smeared by 0.1 eV, which limits how well an onset is placed.", "The remaining notes are on the crystal's structure and ground state.", "Nearly all the compounds of Ra from which the hull is built are copies of like elements' compounds, so a missing competing phase is likelier than usual.", "Few compounds of Pa have been made, so a missing competing phase is likelier than usual.", "Where empty 5f levels set the gap, that in r²SCAN can be far narrower than a hybrid functional's, and we haven't tested it against measurement.", "With spin–orbit coupling a gap in r²SCAN is usually too narrow, so it needn't be nearer the real one than the gap without."], "structure": {"cell": {"a": 11.041, "b": 6.377, "c": 6.445, "beta": 125.39}, "sites": [["Ra", "4i", 0.2491, 0, 0.7407], ["La", "2a", 0, 0, 0], ["Pa", "2d", 0, 0.5, 0.5], ["O", "4i", 0.2636, 0, 0.186], ["O", "8j", 0.0437, 0.2604, 0.3074]], "relaxed_in": "r²SCAN", "starting_structure": "a guess, made by putting other elements into a known structure and scaling its cell"}, "values": {"refractive_index_at_long_wavelengths": 1.95, "electronic_permittivity": 3.8, "refractive_index_at_589_nm": 1.98, "refractive_index_at_589_nm_by_polarisation": {"along b": 1.98, "nearly perpendicular to the bc plane": 1.98, "at 5° from c": 1.99}, "birefringence_at_long_wavelengths": 0.015, "birefringence_at_589_nm": 0.015, "abbe_number": 44, "onset_of_direct_absorption_at_1_per_μm_eV": 5.68, "onset_above_band_gap_eV": 0.87, "onset_of_direct_absorption_at_10_per_μm_eV": 6.4, "direct_absorption_at_589_nm_per_μm": 0, "efficiency_of_an_ideal_solar_cell_0.5_μm_thick_by_direct_absorption_percent": 0.0}, "ground_state": {"method": "r²SCAN", "program": "dft", "energy_above_hull_meV_per_atom": 0, "magnetic_order": "none"}, "notes_on_the_results": {"notes": ["Every transition is moved up by 1.45 eV, which without the coupling would make the least direct gap 5.20 eV, as in HSE06. The coupling narrows r²SCAN's least direct gap by 0.37 eV, to 3.37 eV, which the shift makes 4.83 eV. It narrows r²SCAN's band gap by 0.39 eV, and the same change turns the 5.20 eV in HSE06 into 4.81 eV.", "Direct absorption that is under 1 per μm, but can still matter in a thick piece, begins at the least direct gap of 4.83 eV.", "The polarisations' onsets lie close together: their spread, from where one reaches 1 per μm to where all do, is 0.05 eV.", "Up to 12 eV, the mean ε₂, smoothed by 0.1 eV, has a peak of 7.5 at 8.6 eV.", "Without the coupling, by the same functional and shift, absorption would reach 1 per μm at 5.87 eV, which is 0.67 eV above its band gap of 5.20 eV; the spread between polarisations would be 0.09 eV; the index at 589 nm would be 1.99; the Abbe number would be 43.5; a film's efficiency would be 0.0%.", "r²SCAN misplaces the f levels of La and Pa, so the transitions from or to them are unreliable."]}, "run_times": {"this_property": ["r²SCAN single point (10 atoms, 48 k-points): 16 s on 4 vCPUs (Intel Xeon).", "HSE06 single point with band energies (10 atoms, 3×3×3 k-mesh, bands at 6 k-points): 2.7 min on 16 vCPUs (Intel Xeon).", "r²SCAN+SOC single point with band energies (10 atoms, 48 k-points, with a search for the band edges over many further k-points): 56 s on 16 vCPUs (AMD EPYC).", "r²SCAN+SOC single point with independent-particle optics (10 atoms, 105 k-points, 2,835-point k-mesh for the optics, 142 empty bands): 35 min on 32 vCPUs (Intel Xeon).", "r²SCAN single point with independent-particle optics (10 atoms, 105 k-points, 2,835-point k-mesh for the optics, 71 empty bands): 4.4 min on 16 vCPUs (Intel Xeon).", "r²SCAN single point with independent-particle optics (10 atoms, 96 k-points, 71 empty bands, k·p interpolation between the k-points): 9.2 min on 4 vCPUs (Intel Xeon).", "Together these used 22 vCPU-hours."]}}